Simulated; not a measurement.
{"formula": "V2MoSi6", "space_group": "C222", "property": "electric field gradients and quadrupole couplings", "method": {"name": "r²SCAN", "program": "dft", "known_error": "In our tests on 74 crystals, none a known magnet or with a U, 83 quadrupole couplings lay typically 10% from the measured ones, but small ones can be far off, and in four salts with nearly degenerate d orbitals Fe's Mössbauer splittings were mostly 1.6 to 3 times too large."}, "notes": ["The gradients are for atoms at rest. Vzz is the tensor's principal value of largest size. A coupling is the size of eQVzz/h, for the isotope's tabulated quadrupole moment Q (Stone, IAEA, INDC(NDS)-0833, 2021). A site's number counts its element's sites in the structure's order.", "The gradients are those of the magnetic state, whose order, uneven filling of the orbitals or slight distortion can give a site a gradient or an asymmetry that the structure's symmetry forbids. Where it makes a site's atoms differ, the largest is given. An NQR line leaves out the hyperfine field of that order, which would split it."], "caution": "Some of these results are doubtful; see the notes after them.", "structure": {"cell": {"a": 4.573, "b": 7.904, "c": 6.371}, "sites": [["V", "4k", 0.25, 0.25, 0.6668], ["Mo", "2a", 0, 0, 0], ["Si", "4g", 0, 0.336, 0], ["Si", "8l", 0.24, 0.4176, 0.3375]], "relaxed_in": "r²SCAN", "starting_structure": "a calculated one, made by putting other elements into a structure from the Materials Project or the Crystallography Open Database and relaxing it with the learned potential PET-OMat"}, "values": {"sites": {"V": {"Vzz_1e21_V_per_m2": -2.56, "asymmetry": 0.21, "Vzz_axis": "at 63° to its shortest bond (to Si)", "isotope": "51V", "quadrupole_coupling_size_MHz": 3.22, "highest_NQR_line_MHz": 0.687}, "Mo": {"Vzz_1e21_V_per_m2": -3.94, "asymmetry": 0.1, "isotope": "95Mo", "quadrupole_coupling_size_MHz": 2.1, "highest_NQR_line_MHz": 0.628}, "Si1": {"Vzz_1e21_V_per_m2": -2.07, "asymmetry": 0.58}, "Si2": {"Vzz_1e21_V_per_m2": -1.83, "asymmetry": 0.45}}}, "ground_state": {"method": "r²SCAN", "program": "dft", "energy_above_hull_meV_per_atom": 12, "magnetic_order": "antiferromagnetic", "kind_of_order_is_decided_in_this_method": false}, "notes_on_the_results": {"notes": ["By Löwdin's projections, V's d orbitals hold 4.25 electrons, and dxy + dx²−y² − (dxz + dyz)/2 − dz² is −0.14, with z along the axis of Vzz. These counts move charge from anions to cations, so they compare only between sites with like neighbours, and to about 0.03 electron. A positive imbalance makes Vzz more positive, but uneven p orbitals, which aren't counted, often outweigh it.", "At Mo, Si1 and Si2, a coarser mesh of k-points may change the gradient by up to a quarter, or by 0.04 × 10²¹ V/m² where it is small.", "The remaining notes are on the crystal's structure and ground state.", "The magnetic order is undecided, since the lowest states are too close to rank with confidence. Only some starts reach its moments, and DFT often gives such a metal moments that the real one lacks, so this one's may not be real."]}, "run_times": {"this_property": ["r²SCAN single point with electric field gradients, 2 runs (18 atoms, spin-polarised): 51 s (400 k-points) and 80 s (840 k-points) on 16 vCPUs (AMD EPYC).", "r²SCAN single point (18 atoms, 384 k-points, spin-polarised): 49 s on 16 vCPUs (AMD EPYC).", "Together these used 48 vCPU-minutes."]}}